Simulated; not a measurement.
{"material": "Nb₃Sn on CdSe(10-10)", "family": "metallic compounds on III–V and II–VI semiconductors", "design": {"semiconductor": "CdSe", "face": "(10-10)", "contact": "Nb3Sn"}, "name": "Nb₃Sn on CdSe(10-10)", "semiconductor": "CdSe", "semiconductor_face": "(10-10)", "contact": "Nb3Sn", "contact_structure": "relaxed from COD 1523423", "contact_space_group": "Pm-3n", "spin": "none, so any magnetic order is left out", "terminating_element": null, "segregated_element": null, "method": "Periodic cells of alternating semiconductor and contact, each with two interfaces and its own orientation of the contact, which takes the strain. The learned potential PET-MAD chose each cell's endings and arrangement. Our DFT code then relaxed all but the semiconductor's middle in r²SCAN (PAW, 480 eV). A barrier joins r²SCAN's Fermi level to the bulk's HSE06 band edges through the electrostatic potential in that middle, with spin–orbit coupling in the valence edge. It and the interface energy are means of the cell's two interfaces. The interface energy is against the bulk semiconductor and the strained contact, whose strain energy is the learned potential's, at the chemical potentials given, which are in the middle of any range that is left free, and against the pure element for any added atoms. That with no reservoir has each cell at the potentials that favour it least, of those that the two crystals allow. A relaxation has settled once its forces are under 0.12 eV/Å and the next step promises under 0.03 eV, or once they are under 0.35 eV/Å and two steps have gained under 0.03 eV.", "check_against_measurements": {"summary": "This method failed its comparison with measurements on such contacts. Against 47 published barriers of cleanly laid contacts on III–V crystals, nearly all pure metals and two on an antimony-covered face, it was 0.30 eV off (root mean square), and 0.19 eV too low on average. The difference between two contacts on one crystal was 0.22 eV off, which is worse than the 0.17 eV of predicting none, though the difference between two semiconductors under one metal did beat that. These compounds, the ordered alloys and interface energies are unchecked. So these values are this method's, and aren't known to be a real contact's.", "properties": {}}, "notes": ["with one cell, the barrier is that of the arrangement found, and another search could give a different one", "every interface is clean and at 0 K; the search lets the outer 3 to 4 Å of each crystal mix, which for a reactive metal can take up most or all of the contact, as that may be only 11 Å thick", "the search is short and can miss the lowest arrangement, and the barriers have no image lowering or band bending", "the k-mesh is shifted to leave out the zone's centre, so states at a band's very edge aren't sampled; a negative barrier means that the Fermi level lies in the band, and its size is rough", "VASP supplied the band edges' small steps from the k-mesh to the true extrema, and the spin–orbit shift", "the comparison with measurements above has no II–VI crystal; in a separate one, electron barriers on ZnS, ZnTe and CdTe were nearly 0.4 eV too low"], "caution": "Some of these results are doubtful; see the notes after them.", "electron_barrier_eV": -0.11, "hole_barrier_eV": 1.53, "hse06_band_gap_eV": 1.41, "interface_energy_J_per_m2": 0.68, "interface_energy_with_no_reservoir_J_per_m2": 0.96, "values_are": "means over the cells", "cells_without_a_result": 0, "barrier_standard_error_eV": 0.18, "barrier_standard_error_is": "from the difference between a cell's two interfaces", "chemical_potentials_against_the_elements_eV": {"Cd": -0.76, "Se": -0.76, "Nb": -0.17, "Sn": -0.51}, "cells": [{"contact_face": "(111)", "contact_strains_percent": [0.4, -5.5], "area_angstrom2": 92.4, "formula": "Cd37Nb55Se41Sn18", "electron_barrier_eV": -0.11, "hole_barrier_eV": 1.53, "interface_energy_J_per_m2": 0.68, "rough_electron_barriers_at_the_semiconductors_upper_and_lower_faces_from_the_field_in_its_middle_eV": [0.07, -0.3], "depth_of_the_deepest_atom_whose_bonding_differs_from_the_bulks_angstrom": 3.5, "k_mesh": [4, 2, 1], "largest_force_eV_per_angstrom": 0.125, "relaxation_settled": true, "thickest_mixed_layer_angstrom": 0.0, "contact_atoms": 73, "contact_atoms_over_3.6_angstrom_from_the_semiconductors": 47, "structure_from_the_learned_potential": {"lattice_angstrom": [[0.0, 7.089, 0.0], [-13.038, 0.0, 0.0], [-4.237, 1.946, 38.192]], "species": ["Nb", "Nb", "Nb", "Nb", "Nb", "Nb", "Sn", "Sn", "Nb", "Nb", "Nb", "Nb", "Nb", "Nb", "Sn", "Sn", "Nb", "Nb", "Nb", "Nb", "Nb", "Nb", "Nb", "Cd", "Se", "Se", "Se", "Se", "Cd", "Se", "Cd", "Cd", "Se", "Se", "Se", "Cd", "Se", "Cd", "Cd", "Cd", "Se", "Cd", "Se", "Cd", "Se", "Cd", "Se", "Cd", "Se", "Cd", "Se", "Cd", "Se", "Cd", "Se", "Cd", "Se", "Cd", "Se", "Cd", "Se", "Cd", "Se", "Cd", "Se", "Cd", "Se", "Cd", "Se", "Cd", "Se", "Cd", "Se", "Cd", "Se", "Cd", "Se", "Cd", "Se", "Cd", "Se", "Cd", "Se", "Cd", "Se", "Cd", "Se", "Cd", "Se", "Se", "Cd", "Se", "Cd", "Se", "Cd", "Cd", "Se", "Se", "Cd", "Se", "Se", "Sn", "Sn", "Nb", "Nb", "Nb", "Nb", "Nb", "Nb", "Sn", "Sn", "Nb", "Nb", "Nb", "Nb", "Nb", "Nb", "Sn", "Sn", "Nb", "Nb", "Nb", "Nb", "Nb", "Nb", "Sn", "Sn", "Nb", "Nb", "Nb", "Nb", "Nb", "Nb", "Sn", "Sn", "Nb", "Nb", "Nb", "Nb", "Nb", "Nb", "Sn", "Sn", "Nb", "Nb", "Nb", "Nb", "Nb", "Nb", "Sn", "Sn"], "cartesian_positions_angstrom": [[-0.045, 2.687, -16.031], [-4.954, 3.467, -16.011], [-11.496, 0.038, -16.035], [-8.238, 3.507, -15.992], [-6.605, 6.113, -15.952], [-1.68, -0.016, -15.948], [-10.922, 4.5, -15.25], [-4.392, 0.752, -15.137], [-10.338, 1.812, -14.526], [-7.102, 1.596, -14.469], [-2.315, 2.629, -14.424], [-0.647, 5.224, -14.384], [-3.808, 5.142, -14.304], [-8.778, 6.31, -14.257], [-6.562, 4.217, -13.751], [0.004, 0.978, -13.749], [-9.326, 3.891, -12.942], [-12.312, 3.56, -12.851], [-2.621, 0.011, -12.848], [-5.935, 6.834, -12.84], [-11.135, 6.136, -12.656], [-4.539, 2.41, -12.664], [-2.061, 3.533, -11.839], [-9.233, 1.35, -11.846], [-0.591, 5.656, -11.691], [-8.192, 5.94, -11.661], [-4.171, 5.126, -11.616], [-2.76, 1.354, -10.595], [0.019, 1.878, -10.608], [-6.017, 1.238, -10.707], [-10.746, 3.875, -10.366], [-7.691, 3.312, -10.441], [-11.065, 0.218, -10.232], [-2.184, 4.363, -8.498], [-6.523, 4.392, -8.291], [-6.352, 7.037, -8.285], [-10.868, 4.208, -7.806], [-10.811, 6.828, -7.627], [-2.236, 6.937, -8.06], [-8.519, 3.466, -6.808], [-8.527, 0.81, -6.937], [-4.247, 3.617, -6.972], [-4.329, 0.919, -6.88], [-13.297, 3.564, -6.876], [-13.106, 0.87, -6.918], [-4.346, 7.088, -4.391], [-4.346, 4.424, -4.391], [-13.038, 7.088, -4.391], [-13.038, 4.424, -4.391], [-8.692, 7.088, -4.391], [-8.692, 4.424, -4.391], [-6.519, 3.544, -3.136], [-6.519, 0.879, -3.136], [-2.173, 3.544, -3.136], [-2.173, 0.879, -3.136], [-10.865, 3.544, -3.136], [-10.865, 0.879, -3.136], [-2.173, 7.088, -0.627], [-2.173, 4.424, -0.627], [-10.865, 7.088, -0.627], [-10.865, 4.424, -0.627], [-6.519, 7.088, -0.627], [-6.519, 4.424, -0.627], [-4.346, 3.544, 0.627], [-4.346, 0.879, 0.627], [-13.038, 3.544, 0.627], [-13.038, 0.879, 0.627], [-8.692, 3.544, 0.627], [-8.692, 0.879, 0.627], [-13.038, 7.088, 3.136], [-13.038, 4.424, 3.136], [-8.692, 7.088, 3.136], [-8.692, 4.424, 3.136], [-4.346, 7.088, 3.136], [-4.346, 4.424, 3.136], [-2.173, 3.544, 4.391], [-2.173, 0.879, 4.391], [-10.865, 3.544, 4.391], [-10.865, 0.879, 4.391], [-6.519, 3.544, 4.391], [-6.519, 0.879, 4.391], [-10.864, 7.153, 6.961], [-10.788, 4.479, 6.95], [-6.552, 7.027, 6.852], [-6.444, 4.371, 6.915], [-2.088, 7.061, 6.836], [-2.218, 4.412, 6.877], [-4.305, 3.312, 8.064], [-0.037, 1.083, 8.11], [-4.327, 0.659, 8.078], [-8.621, 3.524, 8.154], [-8.638, 0.86, 8.203], [-13.008, 3.764, 8.183], [-0.992, 4.963, 10.35], [-1.323, 0.553, 10.399], [-4.186, 0.006, 10.648], [-7.792, 3.84, 10.771], [-10.874, 6.575, 10.804], [-8.425, 0.999, 10.876], [-4.374, 3.048, 10.878], [-10.984, 3.335, 11.522], [-6.516, 6.285, 12.006], [-0.521, 2.723, 12.055], [-12.547, 5.56, 12.565], [-9.384, 5.239, 12.577], [-6.183, 2.289, 12.651], [-3.03, 1.764, 12.759], [-10.811, 1.047, 12.862], [-4.196, 4.642, 12.888], [-2.1, 6.332, 13.635], [-8.738, 2.784, 13.788], [-11.542, 3.633, 14.209], [-8.193, 0.05, 14.205], [-4.928, 0.176, 14.263], [-6.468, 4.568, 14.336], [-12.992, 0.964, 14.394], [-1.746, 3.6, 14.433], [-10.858, 6.262, 15.059], [-4.408, 2.788, 15.146], [-7.083, 1.918, 15.902], [-0.531, 5.468, 15.906], [-8.693, 4.59, 15.942], [-2.204, 1.028, 15.915], [-10.364, 1.895, 15.955], [-3.8, 5.492, 15.924], [-6.513, 6.351, 16.652], [-0.01, 2.777, 16.695], [-9.245, 0.06, 17.443], [-2.739, 3.642, 17.457], [-10.87, 4.555, 17.46], [-4.357, 1.036, 17.486], [-5.964, 3.659, 17.492], [-12.455, 0.077, 17.478], [-8.687, 2.772, 18.264], [-2.158, 6.337, 18.256], [-4.903, 5.509, 19.02], [-11.414, 1.926, 19.037], [-6.508, 0.998, 19.049], [0.021, 4.544, 19.049], [-8.099, 5.481, 19.059], [-1.611, 1.947, 19.076], [-4.345, 2.814, 19.846], [-10.83, 6.303, 19.848], [-7.079, 3.622, 20.648], [-0.527, 0.094, 20.588], [-8.67, 1.01, 20.645], [-2.139, 4.59, 20.631], [-3.762, 0.114, 20.64], [-10.267, 3.588, 20.684], [-6.494, 6.343, 21.41], [0.041, 2.763, 21.389]]}, "structure_relaxed_in_r2scan": {"lattice_angstrom": [[0.0, 7.089, 0.0], [-13.038, 0.0, 0.0], [-4.179, 1.979, 38.259]], "species": ["Nb", "Nb", "Nb", "Nb", "Nb", "Nb", "Sn", "Sn", "Nb", "Nb", "Nb", "Nb", "Nb", "Nb", "Sn", "Sn", "Nb", "Nb", "Nb", "Nb", "Nb", "Nb", "Nb", "Cd", "Se", "Se", "Se", "Se", "Cd", "Se", "Cd", "Cd", "Se", "Se", "Se", "Cd", "Se", "Cd", "Cd", "Cd", "Se", "Cd", "Se", "Cd", "Se", "Cd", "Se", "Cd", "Se", "Cd", "Se", "Cd", "Se", "Cd", "Se", "Cd", "Se", "Cd", "Se", "Cd", "Se", "Cd", "Se", "Cd", "Se", "Cd", "Se", "Cd", "Se", "Cd", "Se", "Cd", "Se", "Cd", "Se", "Cd", "Se", "Cd", "Se", "Cd", "Se", "Cd", "Se", "Cd", "Se", "Cd", "Se", "Cd", "Se", "Se", "Cd", "Se", "Cd", "Se", "Cd", "Cd", "Se", "Se", "Cd", "Se", "Se", "Sn", "Sn", "Nb", "Nb", "Nb", "Nb", "Nb", "Nb", "Sn", "Sn", "Nb", "Nb", "Nb", "Nb", "Nb", "Nb", "Sn", "Sn", "Nb", "Nb", "Nb", "Nb", "Nb", "Nb", "Sn", "Sn", "Nb", "Nb", "Nb", "Nb", "Nb", "Nb", "Sn", "Sn", "Nb", "Nb", "Nb", "Nb", "Nb", "Nb", "Sn", "Sn", "Nb", "Nb", "Nb", "Nb", "Nb", "Nb", "Sn", "Sn"], "cartesian_positions_angstrom": [[-0.048, 2.691, -16.084], [-4.933, 3.464, -16.074], [-11.545, 0.054, -16.116], [-8.247, 3.52, -16.003], [-6.665, 6.103, -16.012], [-1.702, -0.004, -15.968], [-10.899, 4.512, -15.311], [-4.45, 0.747, -15.187], [-10.341, 1.797, -14.552], [-7.154, 1.596, -14.5], [-2.335, 2.587, -14.488], [-0.612, 5.219, -14.487], [-3.795, 5.146, -14.399], [-8.81, 6.357, -14.328], [-6.497, 4.22, -13.822], [-0.001, 0.985, -13.798], [-9.276, 3.834, -13.045], [-12.262, 3.564, -12.909], [-2.663, -0.002, -12.918], [-5.944, 6.866, -12.868], [-11.125, 6.165, -12.696], [-4.562, 2.322, -12.65], [-2.048, 3.526, -12.022], [-9.181, 1.34, -11.879], [-0.561, 5.641, -11.792], [-8.317, 5.892, -11.731], [-4.154, 5.113, -11.663], [-2.775, 1.401, -10.669], [-0.016, 1.97, -10.621], [-6.027, 1.17, -10.645], [-10.679, 3.846, -10.441], [-7.64, 3.303, -10.497], [-11.116, 0.284, -10.274], [-2.169, 4.389, -8.44], [-6.509, 4.382, -8.286], [-6.376, 7.023, -8.247], [-10.846, 4.235, -7.859], [-10.815, 6.859, -7.707], [-2.235, 6.942, -8.001], [-8.525, 3.481, -6.828], [-8.542, 0.82, -6.915], [-4.243, 3.628, -6.982], [-4.337, 0.934, -6.865], [-13.254, 3.582, -6.891], [-13.093, 0.89, -6.9], [-4.346, 7.088, -4.391], [-4.346, 4.424, -4.391], [-13.038, 7.088, -4.391], [-13.038, 4.424, -4.391], [-8.692, 7.088, -4.391], [-8.692, 4.424, -4.391], [-6.519, 3.544, -3.136], [-6.519, 0.879, -3.136], [-2.173, 3.544, -3.136], [-2.173, 0.879, -3.136], [-10.865, 3.544, -3.136], [-10.865, 0.879, -3.136], [-2.173, 7.088, -0.627], [-2.173, 4.424, -0.627], [-10.865, 7.088, -0.627], [-10.865, 4.424, -0.627], [-6.519, 7.088, -0.627], [-6.519, 4.424, -0.627], [-4.346, 3.544, 0.627], [-4.346, 0.879, 0.627], [-13.038, 3.544, 0.627], [-13.038, 0.879, 0.627], [-8.692, 3.544, 0.627], [-8.692, 0.879, 0.627], [-13.038, 7.088, 3.136], [-13.038, 4.424, 3.136], [-8.692, 7.088, 3.136], [-8.692, 4.424, 3.136], [-4.346, 7.088, 3.136], [-4.346, 4.424, 3.136], [-2.173, 3.544, 4.391], [-2.173, 0.879, 4.391], [-10.865, 3.544, 4.391], [-10.865, 0.879, 4.391], [-6.519, 3.544, 4.391], [-6.519, 0.879, 4.391], [-10.902, 7.166, 6.994], [-10.803, 4.487, 6.925], [-6.584, 7.025, 6.86], [-6.466, 4.372, 6.905], [-2.109, 7.067, 6.858], [-2.232, 4.408, 6.868], [-4.328, 3.3, 8.059], [-0.068, 1.056, 8.162], [-4.358, 0.654, 8.063], [-8.645, 3.545, 8.17], [-8.664, 0.883, 8.172], [-13.014, 3.73, 8.157], [-0.966, 4.944, 10.332], [-1.273, 0.565, 10.55], [-4.113, -0.098, 10.631], [-7.853, 3.839, 10.765], [-10.852, 6.578, 10.764], [-8.438, 1.0, 10.89], [-4.391, 3.045, 10.856], [-11.052, 3.292, 11.517], [-6.52, 6.268, 11.97], [-0.599, 2.899, 12.109], [-12.514, 5.623, 12.617], [-9.452, 5.217, 12.608], [-6.169, 2.322, 12.666], [-3.113, 1.753, 12.773], [-10.783, 0.997, 12.9], [-4.172, 4.63, 12.872], [-2.101, 6.327, 13.67], [-8.715, 2.789, 13.863], [-11.531, 3.634, 14.252], [-8.217, 0.027, 14.179], [-4.918, 0.161, 14.254], [-6.458, 4.594, 14.341], [-12.978, 0.96, 14.38], [-1.77, 3.59, 14.505], [-10.852, 6.274, 15.121], [-4.439, 2.799, 15.16], [-7.067, 1.908, 15.946], [-0.501, 5.468, 15.911], [-8.668, 4.645, 15.96], [-2.201, 1.064, 15.885], [-10.379, 1.907, 15.976], [-3.789, 5.495, 15.959], [-6.493, 6.349, 16.681], [-0.01, 2.766, 16.729], [-9.223, 0.072, 17.466], [-2.731, 3.655, 17.448], [-10.86, 4.524, 17.474], [-4.357, 1.03, 17.483], [-5.951, 3.649, 17.511], [-12.438, 0.058, 17.519], [-8.668, 2.789, 18.276], [-2.143, 6.356, 18.256], [-4.877, 5.544, 19.03], [-11.391, 1.943, 19.058], [-6.504, 1.014, 19.04], [0.044, 4.571, 19.063], [-8.071, 5.499, 19.107], [-1.594, 1.965, 19.124], [-4.341, 2.833, 19.843], [-10.794, 6.309, 19.872], [-7.063, 3.649, 20.648], [-0.483, 0.105, 20.551], [-8.653, 1.023, 20.677], [-2.119, 4.6, 20.654], [-3.706, 0.133, 20.657], [-10.228, 3.578, 20.704], [-6.434, 6.375, 21.423], [0.077, 2.798, 21.402]]}}], "notes_on_the_results": {"notes": ["in cell 1 the two interfaces together are rich in the semiconductor's anions, as the search could choose among a face's endings and add atoms; a real contact with fewer to draw on could have another barrier", "at electron barriers under 0.16 eV the Fermi level is inside r²SCAN's own conduction band, whose electrons may hold the barrier up", "the search could add or remove atoms at the chemical potentials given, as if from a reservoir, and the interface energy includes what that gained; had the two crystals been their only source, with pure elements left over, the same cells would give 0.96 J/m², or less if those elements reacted in turn", "the calculated gap is 0.2 to 0.4 eV narrower than the measured one"]}, "run_times": ["structure search with the learned potential PET-MAD (151 atoms): 1,127 s on 16 vCPUs (AMD EPYC).", "r²SCAN relaxation in our DFT code (151 atoms): 529 s on 16 vCPUs (AMD EPYC).", "r²SCAN single point in our DFT code (151 atoms): 402 s on 60 vCPUs (Intel Xeon)."]}